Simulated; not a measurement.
{"formula": "Hf4Ru3Cu", "space_group": "Pmmm", "property": "orbital make-up of the electronic states", "method": {"name": "r²SCAN, with Löwdin's projections of the states", "program": "our DFT code", "known_error": "In our tests on 61 crystals, our DFT code and VASP agreed within 0.05 eV on a centre and 1 point on a share nine times in ten, but another choice of orbitals often changes a share by 10 to 60% of itself, and typically moves a centre by 0.1 eV, or by 0.3 for an early metal's d and 0.7 for a metal's p."}, "notes": ["Our DFT code projects the states on free atoms' orbitals, made orthogonal by Löwdin's method, and our own script averages over energy, so counts and shares are approximate.", "A shell's centre is the mean energy of the middle 80% of its filled states, over all its element's atoms, and its marks are the means around their 10% and 90% points. Its count includes its share of the bonds, so a formally empty shell has one too.", "Energies are from the Fermi level, and states are counted down to −12 eV, or −17 for Hf 5d. A shell may have gaps between its marks, so its centre is a mean and needn't be a level. Weight in a distant band can pull a mark far out, and the centre too.", "Densities of states are of both spins, and are converged to about 5%, except beside narrow peaks and in dips. Those at the Fermi level are averaged over about 0.1 eV, so beside a steep edge they take in its tail.", "The rest of the states lies in shells that aren't named, such as most elements' outer s, or in no orbital, as between the atoms. Most metals' empty p shells aren't projected on, so their neighbours' counts and shares take in part of that weight.", "These states are calculated without spin–orbit coupling, which would split Hf 5d."], "structure": {"cell": {"a": 3.21, "b": 4.573, "c": 9.183}, "sites": [["Hf", "1a", 0, 0, 0], ["Hf", "1c", 0, 0, 0.5], ["Hf", "2r", 0, 0.5, 0.2497], ["Ru", "1f", 0.5, 0.5, 0], ["Ru", "2s", 0.5, 0, 0.2494], ["Cu", "1h", 0.5, 0.5, 0.5]], "relaxed_in": "r²SCAN", "starting_structure": "a calculated one from the Alexandria database"}, "values": {"filled_shells": {"Hf 5d": {"electrons_per_atom": 2.9, "centre_eV": -2.76, "lower_mark_eV": -4.7, "upper_mark_eV": -0.5}, "Ru 4d": {"electrons_per_atom": 7.4, "centre_eV": -2.75, "lower_mark_eV": -4.4, "upper_mark_eV": -1.5}, "Cu 3d": {"electrons_per_atom": 9.6, "centre_eV": -3.41, "lower_mark_eV": -4.2, "upper_mark_eV": -2.3}}, "states_at_the_fermi_level_per_eV_per_atom": 0.46, "mean_states_per_eV_per_atom_in_ranges_from_the_fermi_level": {"−1.5 to 0 eV": 0.54, "−0.3 to 0 eV": 0.52, "0 to 0.3 eV": 0.4, "0 to 1.5 eV": 0.64}, "shares_at_the_fermi_level_percent": {"Hf 5d": 53, "Ru 4d": 17, "Cu 3d": 7, "the rest": 24}, "states_at_the_fermi_level_per_eV_per_atom_of_its_element": {"Hf 5d": 0.48, "Ru 4d": 0.2, "Cu 3d": 0.24}}, "ground_state": {"method": "r²SCAN", "program": "our DFT code", "energy_above_hull_meV_per_atom": 38, "magnetic_order": "none"}, "notes_on_the_results": {"notes": ["Within 1.5 eV of the Fermi level the density of states, per eV and atom and averaged over about 0.1 eV, is highest (1.24) at +1.35 eV. Within 1.5 eV of the Fermi level it is lowest (0.26) at +0.40 eV."]}, "run_times": {"this_property": ["Our DFT code, r²SCAN single point with density of states (8 atoms, 352 k-points, 1,960-point k-mesh for the density of states): 35 s on 16 vCPUs (AMD EPYC)."]}}